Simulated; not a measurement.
{"formula": "Ti3FeIr2Ga2Al", "space_group": "Amm2", "property": "Mössbauer parameters", "of": {"nucleus": "193Ir"}, "method": {"name": "r²SCAN", "program": "dft", "known_error": "These runs use the DFT code's usual PAW data, as the ground state did."}, "notes": ["The hyperfine field rests on the calculated magnetic order, leaves out its orbital and dipolar parts, which can be as large, and isn't given as a value. It has hardly been tested at this nucleus, and may be several times off.", "Spin–orbit coupling is left out, which can move the gradients at and beside Ir. In our tests it moved some heavy elements' by next to nothing, and Bi's in Bi₂Se₃ by over half.", "The gradients are those of the magnetic state, whose order, uneven filling of the orbitals or slight distortion can give a site a gradient or an asymmetry that the structure's symmetry forbids.", "The remaining notes are on the crystal's structure and ground state.", "r²SCAN puts the magnetic metals Cr, Fe and Co too low in energy beside many of their compounds, so one that has been made can seem unstable, most of all where that element is among its competing phases.", "r²SCAN can give a metal moments that are too large, or that the real one lacks, and can choose the wrong order."], "caution": "The crystal's structure or ground state is in some doubt; see the notes after the results.", "values": {"sites": {"Ir1": {"isomer_shift_mm_per_s": 1.16, "quadrupole_splitting_mm_per_s": 2.4, "Vzz_1e21_V_per_m2": 15.2, "asymmetry": 0.38, "Vzz_axis": "along a", "contact_hyperfine_field_T": null}, "Ir2": {"isomer_shift_mm_per_s": 1.22, "quadrupole_splitting_mm_per_s": 2.67, "Vzz_1e21_V_per_m2": 17.2, "asymmetry": 0.18, "Vzz_axis": "along a", "contact_hyperfine_field_T": null}}, "mean_isomer_shift_mm_per_s": 1.19}, "structure": {"cell": {"a": 5.915, "b": 12.479, "c": 7.172}, "sites": [["Ti", "4c", 0.2495, 0, 0.4441], ["Ti", "8f", 0.25, 0.189, 0.0025], ["Fe", "4c", 0.284, 0, 0.8154], ["Ir", "4d", 0, 0.1645, 0.3125], ["Ir", "4e", 0.5, 0.1647, 0.3127], ["Ga", "4d", 0, 0.1377, 0.6798], ["Ga", "4e", 0.5, 0.1456, 0.6709], ["Al", "2a", 0, 0, 0.0893], ["Al", "2b", 0.5, 0, 0.1058]], "relaxed_in": "r²SCAN", "starting_structure": "a calculated one from the Open Quantum Materials Database"}, "ground_state": {"method": "r²SCAN", "program": "dft", "energy_above_hull_meV_per_atom": 47, "magnetic_order": "ferromagnetic", "kind_of_order_is_decided_in_this_method": false}, "notes_on_the_results": {"notes": ["The parameters are for atoms at rest. Velocities are for the γ ray of 73 keV. The splitting has the sign of eQVzz, for the ground level's tabulated quadrupole moment Q of +751 mb (Stone, IAEA, INDC(NDS)-0833, 2021). A site's number counts its element's sites in the structure's order.", "At Ir1 the calculation gives a contact hyperfine field of −3.1 T, counted as positive along the crystal's net spin moment.", "At Ir2 the calculation gives a contact hyperfine field of −6.7 T, counted as positive along the crystal's net spin moment.", "By Löwdin's projections in the DFT code, Ir1's d orbitals hold 7.98 electrons, and dxy + dx²−y² − (dxz + dyz)/2 − dz² is +0.09, with z along the axis of Vzz; Ir2's d orbitals hold 8.00 electrons, and dxy + dx²−y² − (dxz + dyz)/2 − dz² is +0.09, with z along the axis of Vzz. These counts move charge from anions to cations, so they compare only between sites with like neighbours, and to about 0.03 electron. A positive imbalance makes Vzz more positive, but uneven p orbitals, which aren't counted, often outweigh it.", "The isomer shift is against Ir metal, from the density at the nucleus by a straight line that is fitted to the measured shifts of 7 sites. So few sites make the known error itself unsure, and five of them are complex ions, which we calculated in salts of our own choice.", "The remaining notes are on the crystal's structure and ground state.", "The crystal's relaxation began in space group Amm2 with 9 atoms in the primitive cell, and didn't keep that symmetry.", "The magnetic order is undecided, since an order that lay near or below parallel spins in rougher runs has no final run on this structure."]}, "run_times": {"this_property": ["r²SCAN single point with electric field gradients (36 atoms, 180 k-points, spin-polarised): 2.8 min on 16 vCPUs (Intel Xeon).", "r²SCAN single point with electric field gradients on a coarser k-mesh as a check (36 atoms, 96 k-points, spin-polarised): 86 s on 16 vCPUs (Intel Xeon).", "r²SCAN single point (36 atoms, 240 k-points, spin-polarised): 8.5 min on 16 vCPUs (AMD EPYC).", "Together these used 3.4 vCPU-hours."]}}